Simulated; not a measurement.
{"formula": "BaBi2O4", "space_group": "C2/m", "property": "orbital make-up of the electronic states", "method": {"name": "r²SCAN+rVV10, with Löwdin's projections of the states", "program": "our DFT code", "known_error": "In our tests on 61 crystals, our DFT code and VASP agreed within 0.05 eV on a centre and 1 point on a share nine times in ten, but another choice of orbitals often changes a share by 10 to 60% of itself, and typically moves a centre by 0.1 eV, or by 0.3 for an early metal's d and 0.7 for a metal's p."}, "notes": ["Our DFT code projects the states on free atoms' orbitals, made orthogonal by Löwdin's method, and our own script averages over energy, so counts and shares are approximate.", "A shell's centre is the mean energy of the middle 80% of its filled states, over all its element's atoms, and its marks are the means around their 10% and 90% points. Its count includes its share of the bonds, so a formally empty shell has one too.", "What a shell has below the lowest energy that is counted, as in the 2s bands of N, O and F, is left out, so its count can be short.", "Energies are from the valence-band top, and states are counted down to −12 eV, or −17 for Ba 5p and Bi 6s. A shell may have gaps between its marks, so its centre is a mean and needn't be a level. Weight in a distant band can pull a mark far out, and the centre too.", "The shares of the highest filled and the lowest empty state are means over any states that are degenerate with them. Those within 0.3 eV can differ, since a flatter band nearby can outweigh that state.", "The rest of the states lies in shells that aren't named, such as most elements' outer s, or in no orbital, as between the atoms. Most metals' empty p shells aren't projected on, so their neighbours' counts and shares take in part of that weight.", "The empty d shell of Ba is projected on for the shares, and not for the counts.", "The d shell of Ba is wide enough to take in part of the neighbours' states, so its weight in the filled states can be too high.", "These states are calculated without spin–orbit coupling, which would split Ba 5p and Bi 6p.", "The remaining notes are on the crystal's structure and ground state.", "Without spin–orbit coupling, a wide gap in r²SCAN+rVV10 of an oxide of Bi is typically within about 10% of the measured edge of absorption.", "With spin–orbit coupling a gap in r²SCAN+rVV10 is usually too narrow, so it needn't be nearer the real one than the gap without."], "caution": "The crystal's structure or ground state is in some doubt; see the notes after the results.", "values": {"filled_shells": {"Ba 5p": {"electrons_per_atom": 5.9, "centre_eV": -10.24, "lower_mark_eV": -10.7, "upper_mark_eV": -8.8}, "Bi 6s": {"electrons_per_atom": 1.6, "centre_eV": -8.09, "lower_mark_eV": -9.8, "upper_mark_eV": -1.5}, "Bi 6p": {"electrons_per_atom": 1.6, "centre_eV": -2.82, "lower_mark_eV": -4.9, "upper_mark_eV": -0.9}, "O 2p": {"electrons_per_atom": 5.1, "centre_eV": -1.73, "lower_mark_eV": -4.9, "upper_mark_eV": -0.4}}, "shares_within_0.3_eV_of_the_valence_band_top_percent": {"O 2p": 79, "Bi 6s": 9, "Bi 6p": 7, "Ba 5d": 1, "the rest": 3}, "shares_within_0.3_eV_of_the_conduction_band_bottom_percent": {"Bi 6p": 61, "O 2p": 16, "Bi 6s": 3, "Ba 5d": 2, "the rest": 18}, "shares_of_the_highest_filled_state_percent": {"O 2p": 79, "Bi 6s": 11, "Bi 6p": 7, "the rest": 3}, "shares_of_the_lowest_empty_state_percent": {"Bi 6p": 63, "O 2p": 13, "Bi 6s": 2, "Ba 5d": 2, "the rest": 20}}, "structure": {"cell": {"a": 19.615, "b": 4.425, "c": 6.076, "beta": 91.65}, "sites": [["Ba", "4i", 0.232, 0, 0.2672], ["Bi", "4i", 0.0993, 0, 0.8142], ["Bi", "4i", 0.4296, 0, 0.736], ["O", "4i", 0.0843, 0, 0.165], ["O", "4i", 0.2022, 0, 0.8403], ["O", "4i", 0.3367, 0, 0.5785], ["O", "4i", 0.4033, 0, 0.0739]], "relaxed_in": "r²SCAN+rVV10", "starting_structure": "a calculated one, made by putting other elements into a structure from the Materials Project or the Crystallography Open Database and relaxing it with the learned potential PET-OMat"}, "ground_state": {"method": "r²SCAN+rVV10", "program": "our DFT code", "energy_above_hull_meV_per_atom": 0, "magnetic_order": "none"}, "notes_on_the_results": {"notes": ["The highest energy at which Ba 5p holds most of the states is −9.85 eV, and the next band begins 0.25 eV above that.", "The remaining notes are on the crystal's structure and ground state.", "The crystal's relaxation moved far from the starting structure."]}, "run_times": {"this_property": ["Our DFT code, r²SCAN+rVV10 single point with density of states, 2 runs (14 atoms, 144 k-points, 1,521-point k-mesh for the density of states): 46 s each on 16 vCPUs (AMD EPYC).", "Of these, the runs added for the analysis of the shells used 12 vCPU-minutes.", "Of these, the runs added for the analysis of the band edges used 12 vCPU-minutes."]}}